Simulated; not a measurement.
{"material": "Fd-3m YRh₂(110) on Im-3m V(110)", "family": "joints between two conductors", "design": {"substrate": "V", "film": "YRh2", "fit": 1}, "method": "One abrupt interface between two stoichiometric slabs in vacuum, at 0 K, with the film strained to the substrate. Indices are on the axes of each space group's standard setting. Each crystal was relaxed beforehand in r²SCAN+rVV10 in VASP. The learned potential PET-MAD ranked its faces and endings, and with D3 chose the arrangement, and but for magnetic metals and some other magnets set the film's thinning and inner displacements and each slab's far face, which DFT holds as they are. r²SCAN+rVV10 in our DFT code (PAW, 480 eV, dipole correction) relaxed up to 6 Å on each side of the interface, and the same atoms of each slab alone, for up to three pairs of endings. The values are those of the pair with the highest work of separation less the cost of its two cuts, which is the potential's less what the bare slabs gain in DFT.", "check_against_measurements": {"summary": "The works were compared with published values for 30 pairs. The 6 pairs of solid elements, whose values rest on estimated surface energies, were 0.27 J/m² off (root mean square), but the 24 of a metal on a carbide, nitride or boride, mostly measured as liquid drops and then raised by 28% (the median by which the solid metals' calculated surface energies exceed their liquids' measured surface tensions), were 1.3 J/m² too high on average, and their differences hardly beat predicting none (1.15 against 1.26 J/m²). The work functions of 41 faces, nearly all of elements, were 0.31 eV off, and 0.11 eV too low on average. Works between other compounds, and the distance, are unchecked. About a fifth of the library was added after this comparison: most of its magnets, ordered alloys and semimetals, every crystal of over 24 atoms, and those with Pr, Nd or a noble gas.", "properties": {"work of separation": {"bar": "missed, with an error in a change of 1.18 J/m², against a bar of 0.45 and 1.44 for predicting no change", "least_change_taken_as_resolved": "1.45 J/m²"}, "contact potential": {"bar": "missed, with an error in a change of 0.41 eV, against a bar of 0.30 and 0.82 for predicting no change", "least_change_taken_as_resolved": "0.45 eV"}}}, "warnings": ["V is taken to have no magnetic order, and so has no spin here, whether or not r²SCAN would give it a moment.", "Nothing tests how far the two crystals would react in time, or whether this interface could be grown. Other faces, endings or oxygen contents can give very different values."], "substrate": {"formula": "V", "space_group": "Im-3m", "lattice_lengths_A": [2.979, 2.979, 2.979], "face": "(110)", "cells_in_the_ending": 1, "outer_planes_before_relaxing": "V, V at 2.1 Å", "bare_work_function_eV": 4.98}, "film": {"formula": "YRh2", "space_group": "Fd-3m", "lattice_lengths_A": [7.482, 7.482, 7.482], "face": "(110)", "cells_in_the_ending": 1, "outer_planes_before_relaxing": "Rh₂, Y₂Rh₂ at 1.3 Å, Rh₂ at 2.6 Å", "on_the_relaxed_bare_face": "each element's outermost atom lies at a depth of 0.0 Å for Rh and 1.0 Å for Y", "note": "The lattice lengths are the unstrained crystal's, and the bare levels the strained film's.", "bare_work_function_eV": 4.18}, "fit": "1 cell of YRh₂(110) on 6 of V(110), with [1-10] along [1-1-1], in 37.6 Å² and 66 atoms; the film is strained by −2.5% and −2.5% in the plane and +2.6% along its normal", "values": {"work_of_separation_J_per_m2": 4.7, "shortest_distance_across_A": 2.32, "contact_potential_eV": -0.8}, "standard_errors": {}, "definitions": {"work_of_separation_J_per_m2": "The energy to part the interface into two relaxed slabs, with the film still strained.", "shortest_distance_across_A": "The shortest distance between an atom of the substrate and one of the film.", "contact_potential_eV": "The film's work function less the substrate's, on the bare faces that join."}, "search": ["the learned potential PET-MAD, with D3's dispersion, relaxed 30 placings of 3 pairs of endings, and has a work of separation of 5.25 J/m² for this one", "YRh₂ ends, before relaxing and in one cell of its face, in Rh₂, Y₂Rh₂ at 1.3 Å, Rh₂ at 2.6 Å"], "other_endings": ["in the same DFT with YRh₂ ending in Rh, Y₂Rh₂ at 1.3 Å, Rh₂ at 2.6 Å (the cut goes through a plane of Rh₂, and leaves it partly filled, with Rh), which ranks 0.39 J/m² behind: contact potential −0.95 eV and work of separation 4.28 J/m², with a bare work function of 4.03 eV for YRh₂ and Rh–V nearest across (its joined cell's furthest atom, of Rh, moved 0.57 Å)", "in the same DFT with YRh₂ ending in Y₂Rh₂, Rh₂ at 1.3 Å, Y₂Rh₂ at 2.6 Å, which ranks 0.84 J/m² behind: contact potential −1.30 eV and work of separation 3.87 J/m², with a bare work function of 3.68 eV for YRh₂ and Rh–V nearest across (its joined cell's furthest atom, of V, moved 0.30 Å)"], "bonding": "shortest distance across 2.32 Å (Rh–V, the film's atom first); contacts within 1.17 times their covalent radii and 0.7 Å of both atoms' shortest: Rh–V 37.2 per nm² at 2.32–2.97 Å, Y–V 5.3 per nm² at 3.31 Å", "structure": {"cell_A": [[-5.16, 0.0, 0.0], [0.0, -7.297, 0.0], [0.0, 0.0, 38.4]], "symbols": "V V V V V V V V V V V V V V V V V V V V V V V V V V V V V V V V V V V V Y Y Rh Rh Rh Rh Y Y Rh Rh Rh Rh Y Y Rh Rh Rh Rh Y Y Rh Rh Rh Rh Y Y Rh Rh Rh Rh", "substrate_atoms": 36, "positions_from_the_learned_potential_A": [[-2.58, -3.66, 7.2], [-3.44, -4.87, 9.16], [-2.58, -3.65, 11.3], [-3.44, -4.86, 13.39], [-2.56, -3.64, 15.51], [-3.43, -4.86, 17.57], [-3.44, -1.23, 7.2], [-4.3, -2.44, 9.16], [-3.44, -1.22, 11.3], [-4.3, -2.43, 13.38], [-3.44, -1.22, 15.46], [-4.26, -2.36, 17.46], [-5.16, -3.66, 7.2], [-0.86, -4.87, 9.16], [-0.0, -3.65, 11.3], [-0.86, -4.86, 13.39], [-5.15, -3.66, 15.48], [-0.85, -4.87, 17.54], [-0.86, -1.23, 7.2], [-1.72, -2.44, 9.16], [-0.86, -1.22, 11.3], [-1.71, -2.44, 13.39], [-0.86, -1.21, 15.51], [-1.68, -2.37, 17.66], [-1.72, -6.09, 7.2], [-2.58, -0.01, 9.16], [-1.72, -6.08, 11.3], [-2.58, -7.29, 13.38], [-1.73, -6.07, 15.48], [-2.62, -0.07, 17.46], [-4.3, -6.09, 7.2], [-5.16, -0.01, 9.16], [-4.3, -6.08, 11.3], [-0.01, -7.29, 13.39], [-4.31, -6.09, 15.51], [-0.03, -0.06, 17.65], [-2.11, -3.82, 31.2], [-4.69, -5.96, 31.2], [-0.82, -1.23, 31.18], [-3.4, -1.24, 31.17], [-4.7, -3.07, 29.99], [-2.12, -6.7, 29.99], [-4.7, -0.32, 28.52], [-2.12, -2.16, 28.53], [-3.4, -4.88, 28.64], [-0.82, -4.89, 28.63], [-2.12, -6.7, 27.27], [-4.7, -3.07, 27.27], [-2.12, -3.95, 25.89], [-4.7, -5.82, 25.89], [-0.83, -1.24, 25.89], [-3.41, -1.24, 25.89], [-4.7, -3.06, 24.53], [-2.12, -6.71, 24.53], [-4.71, -0.32, 23.26], [-2.12, -2.15, 23.27], [-3.41, -4.88, 23.12], [-0.83, -4.88, 23.07], [-2.11, -6.93, 21.84], [-4.72, -2.84, 21.84], [-2.22, -3.75, 20.6], [-4.61, -6.01, 20.59], [-0.83, -1.23, 20.01], [-3.41, -1.23, 19.64], [-4.88, -3.58, 19.34], [-1.95, -6.18, 19.33]], "relaxed_positions_A": [[-2.58, -3.66, 7.2], [-3.44, -4.87, 9.16], [-2.58, -3.65, 11.3], [-3.44, -4.86, 13.36], [-2.57, -3.64, 15.46], [-3.42, -4.86, 17.5], [-3.44, -1.23, 7.2], [-4.3, -2.44, 9.16], [-3.44, -1.22, 11.3], [-4.3, -2.43, 13.38], [-3.44, -1.21, 15.43], [-4.26, -2.38, 17.46], [-5.16, -3.66, 7.2], [-0.86, -4.87, 9.16], [-0.0, -3.65, 11.3], [-0.86, -4.86, 13.37], [-5.16, -3.66, 15.46], [-0.86, -4.86, 17.51], [-0.86, -1.23, 7.2], [-1.72, -2.44, 9.16], [-0.86, -1.22, 11.3], [-1.71, -2.43, 13.39], [-0.86, -1.21, 15.49], [-1.68, -2.38, 17.59], [-1.72, -6.09, 7.2], [-2.58, -0.01, 9.16], [-1.72, -6.08, 11.3], [-2.59, -7.29, 13.38], [-1.73, -6.06, 15.45], [-2.63, -0.04, 17.45], [-4.3, -6.09, 7.2], [-5.16, -0.01, 9.16], [-4.3, -6.08, 11.3], [-0.01, -7.29, 13.38], [-4.31, -6.08, 15.46], [-0.03, -0.06, 17.57], [-2.11, -3.83, 31.24], [-4.68, -5.97, 31.24], [-0.82, -1.24, 31.21], [-3.39, -1.25, 31.21], [-4.69, -3.08, 30.03], [-2.11, -6.71, 30.03], [-4.69, -0.33, 28.56], [-2.11, -2.17, 28.56], [-3.4, -4.89, 28.67], [-0.82, -4.9, 28.67], [-2.12, -6.71, 27.3], [-4.69, -3.08, 27.3], [-2.12, -3.96, 25.92], [-4.7, -5.82, 25.92], [-0.83, -1.24, 25.92], [-3.4, -1.24, 25.92], [-4.7, -3.07, 24.57], [-2.12, -6.72, 24.57], [-4.7, -0.32, 23.26], [-2.11, -2.16, 23.27], [-3.4, -4.89, 23.16], [-0.82, -4.89, 23.12], [-2.11, -6.91, 21.89], [-4.7, -2.88, 21.89], [-2.23, -3.74, 20.55], [-4.57, -6.04, 20.55], [-0.82, -1.25, 20.12], [-3.4, -1.24, 19.63], [-4.92, -3.57, 19.35], [-1.88, -6.22, 19.35]], "largest_force_eV_per_A": 0.041}, "run_times": ["structure search with the learned potential PET-MAD and D3 (66 atoms): 159 s on 16 vCPUs (AMD EPYC).", "r²SCAN+rVV10 relaxation of a slab in our DFT code, 7 runs (30 to 66 atoms): 60 to 227 s each on 16 vCPUs (AMD EPYC, Intel Xeon).", "r²SCAN+rVV10 single point of a slab in our DFT code, 7 runs (30 to 66 atoms): 59 to 307 s each on 16 vCPUs (AMD EPYC, Intel Xeon)."]}